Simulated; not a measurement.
{"formula": "MgHg4S5", "space_group": "I-4m2", "property": "effective masses", "method": {"name": "r²SCAN+rVV10 without spin–orbit coupling or phonons, as the bare bands' conductivity masses, averaged over each edge's carriers at 300 K", "program": "The DFT code and BoltzTraP2 26.3.1"}, "notes": ["A carrier's mass is the harmonic mean over directions.", "The distance to the next band is the least at one k-point, among the states within 0.1 eV of the edge.", "A density-of-states mass gives the effective density of states at 300 K, and can lie under the conductivity mass where a band isn't parabolic.", "Spin–orbit coupling on its heavy atoms can change the masses markedly.", "Spin–orbit coupling splits a degenerate valence top, and can make the holes' density-of-states mass lighter.", "The remaining notes are on the crystal's structure and ground state.", "The ground state's two gaps alone don't show whether spin–orbit coupling has inverted the bands."], "caution": "Some of these results are doubtful; see the notes after them.", "structure": {"cell": {"a": 4.143, "c": 29.059}, "sites": [["Mg", "2a", 0, 0, 0], ["Hg", "4e", 0, 0, 0.1988], ["Hg", "4e", 0, 0, 0.4037], ["S", "2c", 0, 0.5, 0.25], ["S", "4f", 0, 0.5, 0.0448], ["S", "4f", 0, 0.5, 0.6476]], "relaxed_in": "r²SCAN+rVV10", "starting_structure": "a calculated one, made by putting other elements into a structure from the Materials Project or the Crystallography Open Database and relaxing it with the learned potential PET-OMat"}, "values": {"electron_mass_mₑ": 0.08, "electron_masses_by_direction_mₑ": {"in the ab plane": 0.073, "along c": 0.1}, "electron_density_of_states_mass_mₑ": 0.072, "effective_density_of_conduction_states_at_300_K_per_cm3": 4.8e+17, "conduction_bottom_at": "Γ", "distance_to_the_next_conduction_band_eV": 1.81, "hole_mass_mₑ": 0.8, "hole_masses_by_direction_mₑ": {"in the ab plane": 0.63, "along c": 1.7}, "hole_density_of_states_mass_mₑ": 1.6, "effective_density_of_valence_states_at_300_K_per_cm3": 4.8e+19, "valence_top_at": "Γ", "distance_to_the_next_valence_band_eV": 0.0}, "ground_state": {"method": "r²SCAN+rVV10", "program": "dft", "energy_above_hull_meV_per_atom": 50, "magnetic_order": "none"}, "notes_on_the_results": {"notes": ["Two bands meet at the valence top.", "The gap of these bands, 0.37 eV, is well under HSE06's with spin–orbit coupling, 0.93, so a light band's mass is probably too light.", "The remaining notes are on the crystal's structure and ground state.", "In r²SCAN+rVV10, a gap as narrow as this crystal's is often half the real one, or less."], "on_the_method": {"known_error": "These bands' gap is far from HSE06's, which our tests don't cover, and a light band's mass can then be off by a factor of two or more."}}, "run_times": {"this_property": ["r²SCAN+rVV10 single point with band energies (10 atoms, 128 k-points, bands at 30 k-points): 28 s on 4 vCPUs (AMD EPYC).", "r²SCAN+rVV10 single point with band energies, 5 runs (10 atoms, 128 k-points): from 9 s (bands at 90 k-points) to 41 s (bands at 320 k-points) on 16 vCPUs, summing to 1.8 min.", "BoltzTraP2, band interpolation and Boltzmann transport (10 atoms, 5 bands, 336 irreducible k-points): 9 s on 4 vCPUs (AMD EPYC).", "Together these used 32 vCPU-minutes."]}}